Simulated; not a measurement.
{"material": "amorphous SiO₂/largely crystalline HfO₂ with an oxide layer of 50% Ba and 50% Te", "family": "dipole layers between amorphous silica and largely crystalline hafnia", "design": {"dopant": "Te", "codopant": "Ba", "share": 50}, "added_cations_1e14_per_cm2": {"Ba": 3.63, "Te": 3.63}, "method": "Learned potentials made this structure. NEP89 quenched the two films, and PET-MAD relaxed them, and then, with every mass set to 25 u, melted the middle of the stack at 5000 K, held it at 3200 K for 4.5 ps, cooled it to 1400 K in 9 ps and then to 100 K, and relaxed it. r²SCAN at 500 eV (PAW, Γ point, dipole correction) then relaxed it for up to 12 steps, towards 0.12 eV/Å. Atoms tagged 0 stayed where the potentials put them, and those tagged 2 moved as one body. The undoped stacks' and crystalline oxides' values were calculated beforehand in the DFT code, with the same PAW files. A threshold shift is the vacuum step of a blank, which is the same stack with a layer of HfO₂, less this stack's.", "check_against_measurements": "This method missed its check: for six elements, differences between mean shifts were 0.32 V off, where 0.25 was allowed and predicting no change gives 0.44. That supports a large change's direction, and not its size. The other quantities are unchecked. No measured shift was compared for Ba. No measured shift was compared for Te.", "limits": "There is no silicon channel, gate metal or fixed charge, and the layer was put at the interface by hand. The potentials have no explicit long-range electrostatics. PET-MAD's energies favour large dipoles more than r²SCAN's do, so it probably exaggerates differences between layers. The slab's free faces can set its gap. The melt's height is fixed by an assumed volume for each oxide, which the added thickness mostly repeats.", "note": "This is one small glass. Its step scatters from glass to glass by 0.6 to 1.2 V, depending on the layer, so only the mean of many is a prediction. A state's shares are as the DFT code divides it among the atoms, and another division would give other shares.", "zero_of_the_shifts": "The blank only adds HfO₂ to HfO₂, which should shift nothing, yet its vacuum step lies 0.26 ± 0.05 V from that of the stack with no layer, for an unknown cause. So the zero of these shifts is unsure by about that much, and those from the blank were mostly more negative than the measured ones.", "threshold_shift_of_all_cells_V": {"mean": -1.042, "standard_error": 0.08, "cells": 127, "mean_from_the_stack_with_no_layer": -0.766}, "r2SCAN": {"vacuum_step_hafnia_less_silica_eV": -0.579, "slab_gap_eV": 3.947, "highest_filled_state_shares": {"O": 0.77, "Si": 0.01, "Hf": 0.01, "Ba": 0.02, "Te": 0.19}, "lowest_empty_state_shares": {"O": 0.48, "Si": 0.04, "Hf": 0.01, "Ba": 0.02, "Te": 0.46}, "threshold_shift_V": -1.044, "largest_force_left_eV_per_angstrom": 0.103, "dopants": {"Ba": {"effective_coordination_number": 5.46, "oxygen_bond_angstrom": 2.689, "share_of_its_oxygens_on_Si": 0.35, "share_of_its_oxygens_on_Hf": 0.35}, "Te": {"effective_coordination_number": 3.06, "oxygen_bond_angstrom": 1.903, "share_of_its_oxygens_on_Si": 0.15, "share_of_its_oxygens_on_Hf": 0.38}}, "Si_O_Si_bridges": 47, "oxygens_on_one_Si": 3, "O_O_bonds": 0}, "structure_from_the_learned_potentials": {"cell_angstrom": [10.5, 10.5, 30.0], "elements": "O Si O Si O O O Si Si Si Si O O O O O O O Si O O O O O O O O Si Si O O O Si Si Si Si O O O O O Si O Si Si O O Si O O O Si Si Si O O Si O O O O O O O O O O Si Si O O Si O O O O Hf O Hf O Hf O O O O O O O Hf O O O O Hf O Hf Hf Hf Hf Hf O O O O O O O O Hf Hf O O O O O O O O Hf Hf O O Hf O Hf O O Hf O Hf O Hf O O Hf O Hf O Hf Hf O Hf O O Ba O Te O O O O O Ba O O Te Ba O Ba O Te O O Te", "tags": "11100011011101111000110011011101001011001111000111100000000100000100000112211211111112122112122122112222121111211122211212222222211211212212112211111111111111111111", "positions_angstrom": [[8.491, 6.24, 12.148], [3.516, 2.271, 12.128], [6.7, 2.5, 10.121], [8.991, 2.382, 6.517], [5.299, 9.043, 7.416], [9.316, 6.219, 5.431], [3.11, 1.257, 13.313], [8.564, 0.306, 11.676], [4.609, 7.704, 7.999], [2.116, 4.885, 11.491], [6.661, 2.601, 11.729], [1.766, 10.091, 10.367], [9.418, 9.768, 7.778], [10.092, 10.48, 12.021], [7.208, 5.316, 9.983], [3.048, 6.26, 11.557], [4.384, 5.105, 9.72], [3.86, 3.095, 8.304], [1.38, 1.75, 6.876], [6.755, 5.609, 5.423], [2.853, 3.746, 12.395], [4.551, 7.659, 9.647], [10.026, 8.776, 5.43], [5.055, 3.831, 6.164], [7.036, 4.077, 12.264], [8.599, 0.76, 10.117], [8.08, 2.36, 7.871], [4.448, 6.409, 10.683], [10.017, 6.327, 11.459], [0.238, 7.701, 11.933], [10.437, 7.407, 7.628], [7.719, 1.547, 12.404], [5.292, 5.45, 6.097], [2.692, 6.386, 6.448], [2.557, 0.73, 9.573], [8.342, 5.941, 9.056], [5.715, 6.375, 11.733], [9.754, 5.83, 9.932], [0.071, 2.704, 6.789], [8.96, 0.892, 5.812], [1.963, 4.364, 9.963], [2.153, 0.019, 13.92], [0.63, 5.242, 12.081], [0.636, 9.344, 11.37], [9.948, 10.167, 6.28], [8.339, 5.241, 7.616], [8.464, 3.611, 5.598], [7.547, 1.503, 9.136], [7.718, 9.468, 12.159], [1.724, 9.438, 12.77], [5.154, 2.298, 12.288], [4.161, 2.634, 6.782], [5.199, 0.071, 7.931], [8.218, 5.172, 5.997], [0.951, 0.298, 6.277], [2.693, 2.35, 6.11], [10.4, 7.28, 5.998], [2.547, 5.174, 7.541], [3.906, 0.121, 8.909], [10.244, 8.84, 9.994], [8.208, 7.57, 8.897], [5.4, 6.366, 7.464], [3.919, 6.022, 5.414], [6.625, 0.3, 8.638], [1.715, 1.569, 8.439], [3.062, 1.816, 10.68], [4.995, 1.237, 6.805], [9.597, 8.398, 8.628], [3.162, 4.442, 8.869], [3.12, 7.67, 7.342], [1.366, 6.71, 5.596], [7.109, 5.53, 11.583], [2.54, 4.545, 18.918], [1.862, 9.733, 24.582], [1.863, 6.235, 24.587], [6.164, 3.006, 17.148], [3.933, 4.496, 20.477], [1.86, 2.733, 24.583], [6.657, 9.737, 19.36], [0.165, 6.204, 20.924], [3.966, 0.984, 20.441], [5.407, 6.285, 20.896], [2.872, 2.743, 20.62], [6.335, 5.999, 17.075], [7.848, 8.056, 18.843], [4.267, 4.486, 22.573], [3.253, 9.774, 14.921], [9.517, 4.491, 22.572], [3.013, 7.984, 24.158], [5.408, 9.726, 20.954], [0.144, 9.742, 20.892], [9.52, 7.983, 22.573], [5.372, 8.069, 18.961], [3.01, 0.984, 24.155], [6.788, 0.986, 22.769], [1.383, 6.227, 19.309], [0.427, 9.733, 23.053], [5.678, 6.235, 23.057], [4.021, 7.983, 20.464], [9.247, 7.988, 20.432], [9.514, 0.99, 22.57], [1.542, 4.486, 22.768], [9.553, 9.737, 24.521], [9.551, 2.738, 24.523], [7.803, 4.482, 18.884], [9.555, 6.235, 24.529], [5.346, 0.892, 18.958], [3.027, 7.182, 16.105], [1.397, 9.741, 19.236], [9.237, 4.468, 20.404], [6.792, 4.487, 22.767], [1.552, 2.683, 16.996], [0.161, 2.737, 20.788], [0.141, 7.932, 18.977], [4.263, 0.985, 22.573], [7.114, 6.235, 24.586], [4.304, 9.736, 24.531], [2.562, 0.956, 18.931], [6.605, 2.685, 19.2], [8.259, 0.986, 24.155], [2.88, 9.693, 20.678], [4.304, 6.233, 24.526], [8.263, 7.984, 24.157], [1.547, 7.985, 22.767], [3.01, 4.483, 24.157], [7.111, 2.737, 24.584], [6.794, 7.984, 22.769], [5.674, 2.736, 23.057], [7.113, 9.734, 24.583], [9.264, 0.995, 20.407], [0.057, 0.89, 18.854], [5.675, 9.734, 23.058], [9.181, 8.257, 14.631], [8.126, 9.751, 20.74], [0.424, 2.736, 23.054], [7.832, 0.918, 18.79], [8.261, 4.486, 24.156], [1.538, 0.984, 22.766], [1.445, 2.739, 19.068], [0.426, 6.236, 23.057], [5.394, 2.716, 20.877], [6.632, 6.303, 19.21], [4.269, 7.991, 22.576], [4.301, 2.735, 24.525], [1.174, 7.17, 14.371], [2.681, 7.945, 18.806], [7.507, 8.602, 13.913], [0.526, 4.952, 15.469], [9.605, 2.579, 15.625], [7.144, 10.104, 14.957], [8.144, 6.253, 20.63], [0.943, 0.673, 14.704], [5.461, 1.516, 15.034], [5.662, 4.234, 14.924], [8.128, 2.702, 20.619], [5.089, 4.598, 16.665], [9.619, 0.091, 16.398], [5.295, 4.541, 19.024], [8.624, 4.796, 16.418], [0.032, 4.607, 18.843], [0.895, 3.073, 15.27], [2.846, 6.278, 20.733], [1.485, 9.463, 17.078], [3.27, 8.866, 16.791]]}, "structure_after_r2SCAN": {"cell_angstrom": [10.5, 10.5, 30.0], "elements": "O Si O Si O O O Si Si Si Si O O O O O O O Si O O O O O O O O Si Si O O O Si Si Si Si O O O O O Si O Si Si O O Si O O O Si Si Si O O Si O O O O O O O O O O Si Si O O Si O O O O Hf O Hf O Hf O O O O O O O Hf O O O O Hf O Hf Hf Hf Hf Hf O O O O O O O O Hf Hf O O O O O O O O Hf Hf O O Hf O Hf O O Hf O Hf O Hf O O Hf O Hf O Hf Hf O Hf O O Ba O Te O O O O O Ba O O Te Ba O Ba O Te O O Te", "tags": "11100011011101111000110011011101001011001111000111100000000100000100000112211211111112122112122122112222121111211122211212222222211211212212112211111111111111111111", "positions_angstrom": [[8.474, 6.213, 12.138], [3.49, 2.283, 12.117], [6.673, 2.492, 10.123], [8.991, 2.382, 6.517], [5.299, 9.043, 7.416], [9.316, 6.219, 5.431], [3.023, 1.282, 13.286], [8.538, 0.311, 11.651], [4.609, 7.704, 7.999], [2.108, 4.905, 11.484], [6.628, 2.587, 11.738], [1.755, 10.093, 10.362], [9.418, 9.768, 7.778], [10.057, 10.466, 12.006], [7.202, 5.308, 9.967], [3.032, 6.279, 11.519], [4.387, 5.112, 9.704], [3.86, 3.095, 8.304], [1.38, 1.75, 6.876], [6.755, 5.609, 5.423], [2.855, 3.767, 12.372], [4.547, 7.668, 9.64], [10.026, 8.776, 5.43], [5.055, 3.831, 6.164], [6.987, 4.073, 12.253], [8.608, 0.78, 10.096], [8.08, 2.36, 7.871], [4.438, 6.414, 10.671], [10.002, 6.314, 11.459], [0.196, 7.7, 11.932], [10.437, 7.407, 7.628], [7.717, 1.555, 12.38], [5.292, 5.45, 6.097], [2.692, 6.386, 6.448], [2.554, 0.728, 9.576], [8.342, 5.941, 9.056], [5.709, 6.382, 11.71], [9.749, 5.823, 9.926], [0.071, 2.704, 6.789], [8.96, 0.892, 5.812], [1.959, 4.374, 9.954], [2.056, 0.052, 13.896], [0.62, 5.239, 12.07], [0.621, 9.342, 11.373], [9.948, 10.167, 6.28], [8.339, 5.241, 7.616], [8.464, 3.611, 5.598], [7.536, 1.513, 9.139], [7.659, 9.486, 12.095], [1.688, 9.436, 12.758], [5.125, 2.258, 12.287], [4.161, 2.634, 6.782], [5.199, 0.071, 7.931], [8.218, 5.172, 5.997], [0.951, 0.298, 6.277], [2.693, 2.35, 6.11], [10.4, 7.28, 5.998], [2.547, 5.174, 7.541], [3.906, 0.121, 8.909], [10.261, 8.828, 9.98], [8.208, 7.57, 8.897], [5.4, 6.366, 7.464], [3.919, 6.022, 5.414], [6.625, 0.3, 8.638], [1.715, 1.569, 8.439], [3.05, 1.827, 10.665], [4.995, 1.237, 6.805], [9.597, 8.398, 8.628], [3.162, 4.442, 8.869], [3.12, 7.67, 7.342], [1.366, 6.71, 5.596], [7.09, 5.517, 11.566], [2.241, 4.526, 18.8], [1.531, 9.716, 24.462], [1.532, 6.218, 24.466], [5.894, 3.022, 17.032], [3.62, 4.475, 20.357], [1.529, 2.716, 24.463], [6.364, 9.724, 19.243], [-0.16, 6.188, 20.802], [3.661, 0.965, 20.313], [5.085, 6.265, 20.773], [2.555, 2.718, 20.5], [6.057, 5.989, 16.96], [7.557, 8.042, 18.732], [3.936, 4.469, 22.453], [3.139, 9.865, 14.943], [9.185, 4.474, 22.452], [2.682, 7.967, 24.038], [5.088, 9.715, 20.822], [-0.175, 9.723, 20.761], [9.189, 7.966, 22.453], [5.075, 8.047, 18.846], [2.678, 0.967, 24.035], [6.457, 0.969, 22.649], [1.077, 6.198, 19.208], [0.096, 9.716, 22.933], [5.346, 6.218, 22.937], [3.722, 7.962, 20.353], [8.939, 7.973, 20.312], [9.182, 0.973, 22.45], [1.211, 4.469, 22.648], [9.222, 9.72, 24.401], [9.22, 2.721, 24.402], [7.507, 4.463, 18.776], [9.224, 6.218, 24.408], [5.046, 0.884, 18.827], [2.957, 7.22, 15.984], [1.09, 9.728, 19.121], [8.925, 4.453, 20.295], [6.461, 4.47, 22.647], [1.176, 2.688, 16.882], [-0.161, 2.72, 20.659], [-0.145, 7.913, 18.861], [3.932, 0.968, 22.452], [6.783, 6.218, 24.466], [3.973, 9.719, 24.41], [2.268, 0.937, 18.794], [6.295, 2.679, 19.094], [7.928, 0.969, 24.034], [2.557, 9.668, 20.545], [3.973, 6.216, 24.406], [7.932, 7.967, 24.037], [1.216, 7.968, 22.647], [2.678, 4.466, 24.037], [6.78, 2.72, 24.464], [6.463, 7.967, 22.648], [5.342, 2.719, 22.936], [6.782, 9.717, 24.463], [8.948, 0.98, 20.287], [-0.237, 0.868, 18.738], [5.344, 9.717, 22.938], [8.984, 8.31, 14.571], [7.806, 9.74, 20.63], [0.093, 2.719, 22.934], [7.54, 0.907, 18.663], [7.93, 4.469, 24.036], [1.207, 0.968, 22.646], [1.139, 2.72, 18.962], [0.095, 6.219, 22.937], [5.069, 2.698, 20.753], [6.325, 6.282, 19.102], [3.938, 7.974, 22.456], [3.97, 2.718, 24.405], [0.939, 7.25, 14.457], [2.409, 7.913, 18.67], [7.332, 8.634, 13.828], [0.273, 4.99, 15.396], [9.357, 2.614, 15.366], [6.959, 10.132, 14.85], [7.825, 6.24, 20.515], [0.809, 0.715, 14.608], [5.188, 1.426, 15.088], [5.408, 4.236, 14.801], [7.805, 2.682, 20.508], [4.82, 4.604, 16.517], [9.433, 0.167, 16.256], [4.995, 4.522, 18.909], [8.357, 4.762, 16.34], [-0.277, 4.6, 18.731], [0.649, 3.13, 15.136], [2.527, 6.264, 20.621], [1.25, 9.388, 16.946], [3.078, 8.861, 16.779]]}, "run_times": ["melt and quench of 2 cells with the learned potential PET-MAD, 64 runs (164 atoms): 2,436 to 5,922 s each on 4 vCPUs (AMD EPYC, Intel Xeon).", "r²SCAN relaxation, 127 runs (164 atoms): 134 to 1,048 s each on 16 vCPUs (AMD EPYC, Intel Xeon).", "HSE06 single point, 4 runs (164 atoms): 400 to 877 s each on 16 vCPUs (AMD EPYC, Intel Xeon)."]}